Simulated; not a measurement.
{"formula": "Pd5B2", "space_group": "C2/c", "property": "surface energy and work function", "of": {"face": "(1 0 0)", "termination": "Pd, with B at 1.25 Å beneath it as cut"}, "method": {"name": "r²SCAN on a slab", "program": "dft", "known_error": "In our r²SCAN tests, work functions were 0.2 eV too low on average and up to 0.7 (37 faces of 16 crystals), and five elements' mean surface energies within 21% of measurement; compounds' are untested."}, "notes": ["The surface stress is rough: in our test on one face of a metal, it went from 0.8 to 1.9 N/m with the mesh and the thickness.", "The cut breaks 51.4 Pd–Pd (2.78 to 2.92 Å) and 14.7 Pd–B (2.50 Å) bonds per nm², for the two new faces together.", "The slab is bare and stoichiometric. A learned potential (PET-OMat) chose its cut and starting positions, from which r²SCAN relaxed it, with its middle held. A reconstruction may have been missed, and no other thickness was tried."], "values": {"surface_energy_J_per_m2": 1.65, "work_function_eV": 4.14, "tensile_surface_stress_averaged_over_directions_N_per_m": 2.2, "outer_atoms_move_out_from_slab_middle_A": {"Pd": -0.08}}, "structure": {"cell": {"a": 12.864, "b": 4.961, "c": 5.492, "beta": 97.1}, "sites": [["Pd", "4e", 0, 0.0689, 0.25], ["Pd", "8f", 0.0961, 0.4089, 0.9193], ["Pd", "8f", 0.2121, 0.0709, 0.3149], ["B", "8f", 0.1145, 0.2015, 0.5782]], "relaxed_in": "r²SCAN", "starting_structure": "a measured one from the Crystallography Open Database", "slab": {"atoms": 28, "thickness_A": 12.8, "surface_cell": {"a": 4.96, "b": 5.49, "gamma": 90.0}}}, "ground_state": {"method": "r²SCAN", "program": "dft", "energy_above_hull_meV_per_atom": 8, "magnetic_order": "none"}, "notes_on_the_results": {"notes": ["Another cut of this face gives 1.58 J/m²."]}, "run_times": {"this_property": ["The learned potential PET-OMat, first guess at the structure, which DFT may not use (14 atoms): 7 s on 4 vCPUs (Intel Xeon).", "The learned potential PET-OMat, screening and relaxations of candidate slabs, 3 runs (at most 112 atoms): from 49 s (1 face) to 4.2 min (14 faces) on 16 vCPUs, summing to 6.3 min.", "r²SCAN relaxation in a fixed cell, 5 runs (cell with vacuum): from 91 s (28 atoms, 56 k-points, 3 steps) to 22 min (84 atoms, 24 k-points, 5 steps) on 16 vCPUs, summing to 41 min.", "r²SCAN single point, 10 runs: from 32 s (28 atoms, 88 k-points, cell with vacuum) to 5.5 min (84 atoms, 40 k-points, cell with vacuum) on 16 vCPUs, summing to 21 min.", "Together these used 18 vCPU-hours.", "These runs were for 5 cuts of its faces together."]}}